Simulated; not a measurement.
{"formula": "AgBO2", "space_group": "Cc", "property": "surface energy and band edges", "of": {"face": "(1 3 0)", "terminations": ["AgO, with AgB at 1.24 Å beneath it as cut", "O, with BO at 0.46 Å beneath it as cut"]}, "method": {"name": "r²SCAN on a slab", "program": "dft"}, "notes": ["The cut breaks 7.7 Ag–O (2.10 to 2.12 Å) bonds per nm², besides 2.6 Ag–Ag (2.81 Å) and 2.6 Ag–O (2.82 Å) contacts, for the two new faces together.", "The slab's two sides differ, so its energy and stress are their means, and any pair of numbers is in the order of the terminations.", "The slab is bare and stoichiometric. A learned potential (PET-OMat) chose its cut.", "The remaining notes are on the crystal's structure and ground state.", "r²SCAN puts Cu's and Ag's filled d levels too high, so such a compound's gap is typically 0.8 to 1.5 eV too narrow, and can close."], "caution": "Some of these results are doubtful; see the notes after them.", "values": {"mean_surface_energy_J_per_m2": null, "ionisation_energy_eV": null, "electron_affinity_eV": null}, "structure": {"cell": {"a": 4.263, "b": 12.31, "c": 4.413, "beta": 99.51}, "sites": [["Ag", "4a", 0, 0.2405, 0], ["B", "4a", 0.1445, 0.0493, 0.6115], ["O", "4a", 0.0832, 0.0366, 0.2938], ["O", "4a", 0.2612, 0.1445, 0.7315]], "relaxed_in": "r²SCAN", "starting_structure": "a calculated one from the Open Quantum Materials Database", "slab": {"atoms": 48, "thickness_A": 17.6, "surface_cell": {"a": 4.41, "b": 8.88, "gamma": 83.2}}}, "ground_state": {"method": "r²SCAN", "program": "dft", "energy_above_hull_meV_per_atom": 63, "magnetic_order": "none"}, "notes_on_the_results": {"notes": ["As cut, the slab has an electric field inside, from a polar cut or from charge that passes between its sides, and it wasn't relaxed. Another termination of this face needn't have one. Such a field tilts a slab's levels, and makes its energy depend on its thickness. So its figures are unreliable, and none is given as a value.", "The remaining notes are on the crystal's structure and ground state.", "Another structure of this formula, one from the Materials Project in space group Pbcn, lies 63 meV per atom below the crystal."], "on_the_method": {"known_error": "None applies, since it gives no value."}}, "run_times": {"this_property": ["The learned potential PET-OMat, first guess at the structure, which DFT may not use (8 atoms): 12 s on 4 vCPUs (AMD EPYC).", "The learned potential PET-OMat, screening and relaxations of candidate slabs, 4 runs (at most 128 atoms): from 2.4 min (1 face) to 6.1 min (12 faces) on 16 vCPUs, summing to 15 min.", "r²SCAN single point, 10 runs (cell with vacuum): from 14 s (32 atoms, 25 k-points) to 2.6 min (48 atoms, 91 k-points) on 16 vCPUs (AMD EPYC), summing to 12 min.", "r²SCAN single point, 2 runs: 10 s (8 atoms, 135 k-points) and 18 s (24 atoms, 9 k-points, cell with vacuum) on 4 vCPUs (AMD EPYC).", "r²SCAN single point, 4 runs: from 22 s (8 atoms, 100 k-points) to 62 s (24 atoms, 25 k-points, cell with vacuum) on 4 vCPUs (Intel Xeon), summing to 2.3 min.", "r²SCAN single point (8 atoms, 2,093 k-points): 4 s on one H100 GPU.", "r²SCAN relaxation in a fixed cell (24 atoms, 16 k-points, cell with vacuum, 12 steps): 42 s on 4 vCPUs (AMD EPYC 9R45).", "r²SCAN relaxation in a fixed cell, 4 runs (cell with vacuum): from 28 s (32 atoms, 8 k-points, 8 steps) to 3.3 min (48 atoms, 45 k-points, 10 steps) on 16 vCPUs (AMD EPYC), summing to 5.9 min.", "r²SCAN single point with band energies (32 atoms, 25 k-points, bands at 56 k-points, cell with vacuum): 36 s on 16 vCPUs (AMD EPYC).", "r²SCAN single point with band energies, 2 runs (8 atoms, bands at 1 k-point): 7 s (60 k-points) and 9 s (80 k-points) on 4 vCPUs (AMD EPYC).", "HSE06 single point (8 atoms, 80 k-points): 10 s on 16 vCPUs (Intel Xeon).", "HSE06 single point, 2 runs (cell with vacuum): 26 s (24 atoms, 9 k-points) and 91 s (32 atoms, 15 k-points) on 16 vCPUs (AMD EPYC).", "Together these used 9.7 vCPU-hours and 4 s of an H100.", "These runs were for 5 cuts of its faces together."]}}